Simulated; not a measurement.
{"formula": "Na4P2O7", "space_group": "P2_12_12_1", "property": "electric field gradients and quadrupole couplings", "method": {"name": "r²SCAN", "program": "dft", "known_error": "In our tests on 74 crystals, 83 quadrupole couplings of various elements lay typically 10% from the measured ones, and within 25% four times in five, though small ones can be far off."}, "notes": ["The gradients are for atoms at rest. Vzz is the tensor's principal value of largest size. A coupling is the size of eQVzz/h, for the isotope's tabulated quadrupole moment Q (Stone, IAEA, INDC(NDS)-0833, 2021). A site's number counts its element's sites in the structure's order.", "The remaining notes are on the crystal's structure and ground state.", "The gap in r²SCAN is typically 20 to 30% too narrow, by our tests."], "values": {"sites": {"Na1": {"Vzz_1e21_V_per_m2": 1.33, "asymmetry": 0.66, "Vzz_axis": "at 87° to its shortest bond (to O)", "isotope": "23Na", "quadrupole_coupling_size_MHz": 3.35, "highest_NQR_line_MHz": 1.79}, "Na2": {"Vzz_1e21_V_per_m2": -1.04, "asymmetry": 0.66, "Vzz_axis": "at 14° to its shortest bond (to O)", "isotope": "23Na", "quadrupole_coupling_size_MHz": 2.61, "highest_NQR_line_MHz": 1.4}, "Na3": {"Vzz_1e21_V_per_m2": 1.24, "asymmetry": 0.56, "Vzz_axis": "at 79° to its shortest bond (to O)", "isotope": "23Na", "quadrupole_coupling_size_MHz": 3.11, "highest_NQR_line_MHz": 1.63}, "Na4": {"Vzz_1e21_V_per_m2": 0.88, "asymmetry": 0.36, "Vzz_axis": "towards a neighbouring O", "isotope": "23Na", "quadrupole_coupling_size_MHz": 2.22, "highest_NQR_line_MHz": 1.14}, "P1": {"Vzz_1e21_V_per_m2": 6.95, "asymmetry": 0.03}, "P2": {"Vzz_1e21_V_per_m2": 6.24, "asymmetry": 0.11}, "O1": {"Vzz_1e21_V_per_m2": 7.82, "asymmetry": 0.11, "isotope": "17O", "quadrupole_coupling_size_MHz": 4.84, "highest_NQR_line_MHz": 1.45}, "O2": {"Vzz_1e21_V_per_m2": 7.75, "asymmetry": 0.19, "isotope": "17O", "quadrupole_coupling_size_MHz": 4.8, "highest_NQR_line_MHz": 1.43}, "O3": {"Vzz_1e21_V_per_m2": 8.15, "asymmetry": 0.21, "isotope": "17O", "quadrupole_coupling_size_MHz": 5.04, "highest_NQR_line_MHz": 1.5}, "O4": {"Vzz_1e21_V_per_m2": 11.8, "asymmetry": 0.6, "isotope": "17O", "quadrupole_coupling_size_MHz": 7.33, "highest_NQR_line_MHz": 2.07}, "O5": {"Vzz_1e21_V_per_m2": 7.94, "asymmetry": 0.16, "isotope": "17O", "quadrupole_coupling_size_MHz": 4.91, "highest_NQR_line_MHz": 1.47}, "O6": {"Vzz_1e21_V_per_m2": 8.16, "asymmetry": 0.19, "isotope": "17O", "quadrupole_coupling_size_MHz": 5.05, "highest_NQR_line_MHz": 1.5}, "O7": {"Vzz_1e21_V_per_m2": 7.75, "asymmetry": 0.11, "isotope": "17O", "quadrupole_coupling_size_MHz": 4.8, "highest_NQR_line_MHz": 1.44}}}, "structure": {"cell": {"a": 5.37, "b": 9.304, "c": 13.445}, "sites": [["Na", "4a", 0.2094, 0.1677, 0.0819], ["Na", "4a", 0.2333, 0.5092, 0.9857], ["Na", "4a", 0.2451, 0.8804, 0.9039], ["Na", "4a", 0.2475, 0.5278, 0.7325], ["P", "4a", 0.2253, 0.8148, 0.1382], ["P", "4a", 0.2403, 0.1929, 0.8567], ["O", "4a", 0.0156, 0.1549, 0.9205], ["O", "4a", 0.0323, 0.8954, 0.3849], ["O", "4a", 0.0561, 0.3209, 0.351], ["O", "4a", 0.1545, 0.1376, 0.7463], ["O", "4a", 0.1717, 0.0717, 0.5683], ["O", "4a", 0.1758, 0.3352, 0.6169], ["O", "4a", 0.2044, 0.6476, 0.3515]], "relaxed_in": "r²SCAN", "starting_structure": "a measured one from the Crystallography Open Database"}, "ground_state": {"method": "r²SCAN", "program": "dft", "energy_above_hull_meV_per_atom": 0, "magnetic_order": "none"}, "run_times": {"this_property": ["r²SCAN single point with electric field gradients (52 atoms, 60 k-points): 28 s on 16 vCPUs (AMD EPYC)."]}}